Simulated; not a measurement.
{"material": "amorphous Si₇₁Y₂₀La₉ oxynitride with 32% N", "family": "silicate glasses and oxynitrides", "design": {"base": "Si", "second": "Y", "second_percent": 20, "third": "La", "third_percent": 9, "fourth": null, "fourth_percent": 0, "nitrogen": 32}, "nominal_atomic_percent": {"La": 3.46, "N": 19.69, "O": 41.84, "Si": 27.32, "Y": 7.69}, "method": "One cell of this glass, which learned potentials quenched from the melt and DFT then relaxed. One cell's values scatter about the glass's. Springs kept the hot anions from pairing. So fast a quench leaves more disorder than a real glass has, and the composition may really crystallise or unmix. VASP then calculated the cells in r²SCAN+rVV10 at one k-point, without spin. A cell counts as relaxed if no force is over 0.15 eV/Å. A learned potential proposes how the ions follow a strain or a field, and directions in which it slides are pinned. That can leave one cell's modulus a fifth too high. The moduli are Voigt's averages, an upper bound. Neighbours are counted within 1.32 times the cation's usual distance to its three nearest anions, and their means are over the cations. The mean bond length averages each kind of bond's median. The formation energy is from the elements' crystals and molecules, whose runs had their own cutoff and k-meshes, with no correction. The electrons' responses are plain r²SCAN's. The spectrum is of independent electrons on a finer mesh, with the empty bands raised by HSE06's shift. Tauc's line is fitted where α is 30,000 to 200,000 per cm, and no gap is given where it ends well below the cells' lowest transitions. The index is at 633 nm, from ε∞ in a finite field, with that spectrum's dispersion.", "check_against_measurements": {"summary": "Against measurements on dense films and bulk glasses of oxides and oxynitrides, this method's mean error, and its root-mean-square error in a change, were: density 1% low and 5% (45 cases); Young's modulus 18% low and 21% (29 cases); index 1% high and 3% (34 cases); dielectric constant κ 3% low and 37% (76 cases); Tauc gap 13% low and 23% (31 cases, and 1 with no value). Over amorphous materials of all sorts, they were 1% high and 2% for 50 bond lengths, and 1% high and 13% for 53 coordination numbers. No formation energy or thermal conductivity was compared.", "properties": {"density": {"bar": "met", "least_change_taken_as_resolved": "12%"}, "Young's modulus": {"bar": "missed, with an error in a change of 21% (23% among films), against a bar of 11% and 64% for predicting no change", "least_change_taken_as_resolved": "26%"}, "refractive index": {"bar": "missed, with an error in a change of 4.1% among films, against a bar of 3.5% and 19% for predicting no change", "least_change_taken_as_resolved": "7%"}, "dielectric constant κ": {"bar": "missed, with an error in a change of 37% (45% among films), against a bar of 15% and 90% for predicting no change", "least_change_taken_as_resolved": "45%"}, "Tauc gap": {"bar": "missed, with an error in a change of 23%, against a bar of 9% and 39% for predicting no change", "least_change_taken_as_resolved": "26%"}, "mean bond length": {"bar": "missed, with an error in a change of 2.7% among films, against a bar of 2% and 22% for predicting no change", "least_change_taken_as_resolved": "4%"}, "mean coordination number": {"bar": "missed, with an error in a change of 13% (15% among films), against a bar of 10% and 69% for predicting no change", "least_change_taken_as_resolved": "17%"}}}, "atoms_in_the_cell": {"La": 4, "N": 19, "O": 40, "Si": 26, "Y": 7}, "density_g_per_cm3": 3.648, "youngs_modulus_gpa": 110.51, "mean_coordination": 4.73, "mean_bond_length_angstrom": 1.992, "formation_energy_ev_per_atom": -2.56, "bulk_modulus_gpa": 77.869, "shear_modulus_gpa": 43.733, "failures": [], "structure_from_the_learned_potential": {"cubic_cell_side_angstrom": 10.875, "positions_angstrom": {"La": [[1.74, 2.748, 10.737], [2.643, 6.603, 0.184], [1.448, 10.246, 8.558], [6.763, 2.319, 9.242]], "N": [[9.601, 6.702, 2.216], [4.314, 4.865, 2.059], [1.555, 7.656, 8.677], [3.242, 5.981, 4.321], [4.308, 9.838, 4.992], [3.733, 1.619, 6.242], [1.542, 5.151, 2.131], [3.679, 2.376, 1.095], [0.264, 6.935, 4.238], [4.359, 7.562, 1.588], [4.7, 1.392, 3.679], [7.89, 7.227, 9.774], [8.678, 0.935, 8.313], [7.655, 8.609, 6.314], [10.864, 1.007, 10.158], [2.908, 3.159, 3.816], [3.673, 4.473, 10.35], [10.179, 7.178, 6.809], [6.737, 6.059, 1.283]], "O": [[1.551, 5.876, 6.582], [5.959, 5.3, 9.02], [8.488, 1.941, 0.399], [8.992, 10.149, 0.27], [6.552, 8.805, 0.597], [4.622, 3.361, 8.094], [8.057, 3.673, 3.369], [8.627, 0.092, 5.625], [6.105, 0.152, 9.446], [10.367, 4.654, 5.529], [5.826, 6.279, 3.769], [7.856, 5.967, 7.353], [4.17, 9.519, 10.51], [4.062, 10.204, 7.77], [4.885, 10.154, 2.213], [10.311, 4.167, 0.295], [5.39, 6.184, 6.247], [8.277, 4.522, 9.518], [8.967, 8.789, 3.89], [2.093, 3.437, 7.439], [5.161, 3.925, 5.08], [3.599, 6.037, 8.311], [2.002, 10.234, 6.21], [5.865, 8.655, 8.627], [8.452, 6.441, 4.93], [9.323, 2.506, 6.13], [2.11, 0.879, 2.353], [0.408, 1.39, 4.321], [6.756, 10.167, 4.051], [10.119, 8.816, 8.922], [10.399, 0.526, 1.919], [10.376, 3.265, 8.701], [6.928, 2.113, 6.658], [6.127, 3.428, 0.401], [0.831, 9.737, 3.342], [0.369, 1.124, 7.518], [3.154, 7.86, 6.482], [10.46, 5.956, 9.201], [2.901, 1.448, 8.977], [1.032, 7.672, 1.577]], "Si": [[10.764, 7.405, 8.447], [3.367, 1.899, 2.644], [4.999, 9.922, 9.119], [0.177, 6.069, 5.773], [8.352, 1.337, 6.654], [7.986, 9.645, 4.991], [3.52, 10.768, 6.199], [4.949, 9.028, 1.065], [7.462, 5.849, 8.936], [3.272, 2.428, 7.73], [8.511, 7.172, 6.442], [2.894, 4.806, 3.137], [0.449, 6.375, 2.477], [2.455, 6.846, 7.507], [4.423, 4.785, 8.898], [0.726, 0.472, 3.113], [9.936, 4.501, 9.667], [10.22, 1.588, 8.682], [7.124, 7.3, 0.341], [4.796, 5.598, 4.89], [9.62, 0.8, 0.439], [5.202, 10.627, 3.758], [4.221, 2.583, 4.845], [5.312, 6.246, 2.207], [4.578, 3.754, 0.773], [9.413, 7.158, 3.818]], "Y": [[0.618, 2.747, 5.917], [10.2, 9.043, 1.792], [8.029, 9.573, 9.158], [7.943, 4.017, 5.343], [8.145, 4.052, 1.377], [2.321, 8.376, 4.514], [5.342, 8.251, 6.543]]}}, "structure_relaxed_by_dft": {"cubic_cell_side_angstrom": 10.861, "positions_angstrom": {"La": [[1.728, 2.713, 10.766], [2.66, 6.581, 0.188], [1.443, 10.231, 8.517], [6.767, 2.328, 9.255]], "N": [[9.579, 6.651, 2.213], [4.305, 4.885, 2.057], [1.565, 7.661, 8.678], [3.221, 5.956, 4.335], [4.307, 9.822, 4.972], [3.731, 1.608, 6.239], [1.537, 5.12, 2.12], [3.702, 2.374, 1.106], [0.268, 6.919, 4.22], [4.345, 7.576, 1.599], [4.7, 1.385, 3.684], [7.88, 7.219, 9.774], [8.669, 0.936, 8.299], [7.662, 8.607, 6.313], [10.857, 0.988, 10.142], [2.908, 3.148, 3.812], [3.664, 4.453, 10.34], [10.18, 7.17, 6.803], [6.729, 6.066, 1.311]], "O": [[1.558, 5.872, 6.59], [5.966, 5.268, 9.023], [8.486, 1.948, 0.38], [8.964, 10.132, 0.271], [6.525, 8.81, 0.578], [4.624, 3.352, 8.087], [8.029, 3.678, 3.379], [8.604, 0.115, 5.592], [6.081, 0.159, 9.424], [10.369, 4.654, 5.509], [5.788, 6.318, 3.795], [7.851, 5.964, 7.351], [4.139, 9.509, 10.487], [4.038, 10.189, 7.75], [4.871, 10.172, 2.192], [10.335, 4.144, 0.297], [5.376, 6.156, 6.273], [8.288, 4.516, 9.517], [8.954, 8.769, 3.873], [2.099, 3.441, 7.419], [5.159, 3.917, 5.072], [3.606, 6.04, 8.321], [1.986, 10.215, 6.171], [5.839, 8.635, 8.607], [8.442, 6.427, 4.93], [9.305, 2.525, 6.133], [2.086, 0.903, 2.318], [0.397, 1.395, 4.307], [6.747, 10.124, 4.034], [10.101, 8.798, 8.928], [10.371, 0.522, 1.918], [10.38, 3.257, 8.682], [6.908, 2.12, 6.659], [6.134, 3.451, 0.414], [0.837, 9.721, 3.314], [0.371, 1.124, 7.491], [3.161, 7.858, 6.474], [10.474, 5.947, 9.205], [2.895, 1.441, 8.965], [1.005, 7.637, 1.523]], "Si": [[10.762, 7.395, 8.443], [3.37, 1.891, 2.644], [4.975, 9.91, 9.097], [0.193, 6.068, 5.762], [8.339, 1.345, 6.645], [7.985, 9.632, 4.98], [3.51, 10.746, 6.176], [4.928, 9.038, 1.055], [7.463, 5.839, 8.935], [3.27, 2.422, 7.719], [8.512, 7.166, 6.437], [2.884, 4.792, 3.133], [0.439, 6.341, 2.452], [2.466, 6.847, 7.507], [4.423, 4.774, 8.891], [0.713, 0.473, 3.1], [9.948, 4.488, 9.655], [10.213, 1.581, 8.667], [7.094, 7.296, 0.343], [4.776, 5.584, 4.908], [9.605, 0.792, 0.435], [5.203, 10.61, 3.744], [4.215, 2.574, 4.847], [5.3, 6.266, 2.222], [4.58, 3.76, 0.782], [9.399, 7.13, 3.806]], "Y": [[0.617, 2.758, 5.901], [10.175, 9.024, 1.786], [8.02, 9.567, 9.142], [7.915, 4.026, 5.35], [8.151, 4.057, 1.393], [2.316, 8.36, 4.501], [5.348, 8.234, 6.515]]}}, "run_times": ["melt and quench on the learned potential PET-MAD-S 1.6 (with VASP's single points, to correct its pressure), 6 runs (96 to 101 atoms): 3,329 to 4,010 s each on 4 vCPUs (Intel Xeon).", "r²SCAN+rVV10 relaxation in VASP, 6 runs (96 to 101 atoms): 235 to 679 s each on 16 vCPUs (AMD EPYC, Intel Xeon).", "r²SCAN response to a field in VASP, 4 runs (99 to 101 atoms): 1,369 to 2,401 s each on 16 vCPUs (AMD EPYC, Intel Xeon).", "r²SCAN response to a field in VASP (again, by damped steps, as the Born charges had missed their sum rule) (101 atoms): 3,091 s on 16 vCPUs (AMD EPYC).", "r²SCAN+rVV10 force constants in VASP, 4 runs (99 to 101 atoms): 530 to 1,521 s each on 16 vCPUs (AMD EPYC, Intel Xeon).", "r²SCAN+rVV10 elastic constants in VASP, 6 runs (96 to 101 atoms): 715 to 1,298 s each on 16 vCPUs (AMD EPYC, Intel Xeon).", "HSE06 levels in VASP, 4 runs (99 to 101 atoms): 227 to 305 s each on 16 vCPUs (AMD EPYC).", "r²SCAN optical spectrum in VASP, 4 runs (99 to 101 atoms): 486 to 620 s each on 16 vCPUs (Intel Xeon)."]}